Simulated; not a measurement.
{"formula": "InCl", "space_group": "P2_13", "property": "the gap in a hybrid whose exact exchange follows the crystal's screening at every distance", "method": {"name": "a range-separated dielectric-dependent hybrid, starting from the crystal as relaxed in r²SCAN", "program": "dft", "run_in": "DD-RSH-CAM with r²SCAN's spin–orbit coupling", "in_general": "DD-RSH-CAM (Chen et al., 2018, Phys. Rev. Materials 2, 073803) has full exact exchange at short range, and at long range a share 1/ε∞, by r²SCAN. Elements beyond Ni bring spin–orbit coupling, except beside some lanthanides. Zero-point motion is omitted. On 37 semiconductors without O or Cu, at measured cells, its mean error was 0.16 eV, and plain HSE06's 0.22. Many oxides' gaps are 0.5 to 1 eV too wide. The DFT code gives the permittivity, the screening and the levels. Our own scripts fit the range, and find the band edges, taking levels between the k-mesh's points from a like hybrid of shorter range."}, "notes": ["The DFT code calculated the crystal as relaxed in r²SCAN, with no atom moved, and made its orbitals self-consistent in the dielectric-dependent hybrid DD-RSH-CAM. Here its share of exact exchange falls from 100% at short range to 17.1% at long range, and the rest is PBE's. The share is half way down when two electrons are 0.41 Å apart.", "The share at long range is the inverse of the electronic permittivity, which by perturbation theory in r²SCAN is 5.85."], "caution": "Some of these results are doubtful; see the notes after them.", "structure": {"cell": {"a": 12.358}, "sites": [["In", "4a", 0.0334, 0.0334, 0.0334], ["In", "4a", 0.4661, 0.4661, 0.4661], ["In", "12b", 0.0291, 0.7504, 0.7838], ["In", "12b", 0.0228, 0.7605, 0.2825], ["Cl", "4a", 0.2076, 0.2076, 0.2076], ["Cl", "4a", 0.8034, 0.8034, 0.8034], ["Cl", "12b", -0.0107, 0.305, 0.9416], ["Cl", "12b", 0.0179, 0.3071, 0.4394]], "relaxed_in": "r²SCAN", "starting_structure": "a measured one from the Crystallography Open Database"}, "values": {"band_gap_by_DD-RSH-CAM_in_eV": 3.09, "excess_of_the_least_direct_gap_over_the_band_gap_by_DD-RSH-CAM_in_eV": null, "electronic_permittivity_by_r²SCAN": 5.85, "inverse_range_of_the_screening_in_Å⁻¹": 1.15}, "notes_on_the_results": {"notes": ["The inverse range, μ = 1.15 Å⁻¹, is fitted to the screening, as calculated at 4336 wavevectors in the random-phase approximation on r²SCAN's bands.", "Band gap in DD-RSH-CAM, with r²SCAN's change from spin–orbit coupling: 3.09 eV. Without the coupling the band gap is 3.12 eV, direct, at a point near k = (0.28, 0.03, 0). Here k is in the reciprocal axes of the conventional cell.", "The hybrid's own run with the coupling didn't finish, so the change that the coupling makes is r²SCAN's. Where that change is large, the gap may be up to 0.2 eV too wide. Whether it is direct with the coupling isn't known."], "on_the_method": {"caveats": ["The hybrid's own run with the coupling didn't finish, so the change that the coupling makes is r²SCAN's. Where that change is large, the gap may be up to 0.2 eV too wide."]}}, "run_times": {"this_calculation": ["r²SCAN DFPT permittivity and Born charges with their ground state (64 atoms, 3×3×3 k-mesh, further k-points of its own for the field's response): 1.8 min on 16 vCPUs (AMD EPYC).", "RPA@r²SCAN dielectric matrix at one q-point with its ground state (64 atoms, 1 k-point, 7,873 empty bands, 100 eV screening cutoff): 2.2 h on 16 vCPUs (Intel Xeon).", "DD-RSH-CAM single point (64 atoms, 4 k-points): 5.0 min on 32 vCPUs (AMD EPYC).", "DD-RSH-CAM's screened stand-in single point with band energies (64 atoms, 4 k-points, bands at 3 k-points): 29 min on 32 vCPUs (AMD EPYC).", "r²SCAN+SOC single point with band energies (64 atoms, 4 k-points, with a search for the band edges over many further k-points): 90 s on 16 vCPUs (AMD EPYC).", "The DFT code, check of an input that wasn't run, unfinished: 16 s on 32 vCPUs (AMD EPYC).", "Together these used 54 vCPU-hours."]}}